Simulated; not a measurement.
{"formula": "YTa4C4", "space_group": "I4/m", "property": "optical response and colour of a metal", "method": {"name": "r²SCAN", "program": "dft", "known_error": "In our tests on 21 metals, its reflectance near 633 nm missed the measured one by 4 percentage points in the median, but by 19 to 28 in copper, TiN and AuAl₂, and in an earlier test by 38 in VN."}, "notes": ["The spectrum is that of independent particles, without local fields or spin–orbit coupling. The free electrons' damping isn't calculated, but taken as 0.1 eV. The transitions between bands are smeared by 0.1 eV, and their lifetimes, which would smooth peaks and dips, are left out.", "A reflectance is a flat surface's at normal incidence, and the colour is that of its mirror reflection in daylight. They and ε are means over polarisations. The film is free-standing and has that mean ε, and the sunlight is AM1.5G. The sphere is far smaller than the wavelength, and a value for a range is a mean over photon energy. The dip is the lowest clear local minimum from 390 to 750 nm, and its place is only rough.", "The lowest plasmon is taken as the first energy at which ε₁ rises through zero with an ε₂ under 2, or under 5 if that zero is sharp. The strongest peak of energy loss can lie far higher. Over 8 eV ε₁ often grazes zero, so the plasmon can be many eV wide, and another zero could have counted. Its energy hasn't been tested against measurement."], "values": {"unscreened_plasma_energy_of_free_electrons_eV": 4.25, "least_unscreened_plasma_energy_over_polarisations_eV": 3.33, "polarisation_of_plasmon_and_onset": "along c", "lowest_plasmon_eV": 20.38, "interband_onset_eV": null, "reflectance_percent": {"450 nm": 50, "550 nm": 50, "633 nm": 53, "650 nm": 54}, "permittivity_at_633_nm": {"ε1": 0.19, "ε2": 19}, "dip_in_reflectance": {"wavelength_nm": 560, "reflectance_percent": 49}, "interband_ε2": {"0.5 eV": 34, "0.75 eV": 35, "1 eV": 34, "1.25 eV": 29, "1.5 eV": 28, "2 eV": 18, "3 eV": 11, "5 eV": 9.4}, "colour_CIELAB": {"L*": 77, "a*": 0, "b*": 0, "C*": 0}, "sunlight_absorbed_by_an_opaque_piece_percent": 43, "daylight_through_a_10_nm_film_percent": 24, "width_of_hyperbolic_range_eV": 0.0, "absorption_of_a_small_sphere_in_water_um2_per_um3": {"400 to 700 nm": 17, "700 to 1350 nm": 5.1}, "mean_interband_ε2_from_800_to_2500_nm": 32}, "structure": {"cell": {"a": 7.324, "c": 4.415}, "sites": [["Y", "2a", 0, 0, 0], ["Ta", "8h", 0.1772, 0.3838, 0], ["C", "8h", 0.1034, 0.6876, 0]], "relaxed_in": "r²SCAN", "starting_structure": "a guess, made by putting other elements into another crystal's structure, and relaxing or resizing it with learned potentials"}, "ground_state": {"method": "r²SCAN", "program": "dft", "energy_above_hull_meV_per_atom": 0, "magnetic_order": "none"}, "notes_on_the_results": {"notes": ["The free electrons' plasma energy is 4.25 eV (3.3 across c and 5.6 along c). The plasmon is given for light polarised along c, where the crystal conducts best. That polarisation's ε₁ first rises through zero at 2.11 eV, but with an ε₂ of 11 that is too damped to count as a plasmon. The lowest zero that is sharp, or has little loss, is the plasmon at 20.38 eV.", "For light polarised along c, the ε₂ of the transitions between bands is already over 1 at 0.3 eV, the lowest energy that is looked at, so no onset is given. A clear window, in which it stays under 1 just above the plasmon, is looked for only where the plasmon lies under 5 eV.", "At 633 nm, by axis, ε is 1.8 + 23i across c and −3.1 + 12i along c. Depending on the polarisation, it reflects 54% across c and 51% along c, a contrast of 3 points.", "The absorption of a small sphere of it in water has no strong, clear peak between 0.5 and 5 eV, but rises to 46 μm² per μm³ by 5 eV. The sphere's plasmon needs ε₁ near −3.5 and a small ε₂.", "From 0.56 eV to 2.11 eV, ε₁ is negative for one polarisation and positive for another, and that is the widest of several such stretches. But to count as hyperbolic it has to be larger in size than ε₂ in both, and no such range is 0.05 eV wide. Within that stretch it comes nearest at 0.77 eV, where ε is 11 + 43i across c and −32 + 30i along c."]}, "run_times": {"this_property": ["r²SCAN single point with independent-particle optics (9 atoms, 500 k-points, 63 empty bands): 10 min on 4 vCPUs (AMD EPYC)."]}}